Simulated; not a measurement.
{"formula": "ZnInGaO4", "space_group": "R3m", "property": "point defect", "of": {"defect": "Sn on Ga's site"}, "method": {"name": "r²SCAN supercell at one k-point, searched from several starting structures in PBEsol, relaxed in VASP, given its energies by single points in our DFT code, corrected for its size, and set against HSE06's band edges, with VASP's changes of energy in a larger supercell of 175 atoms", "program": "VASP 6.6.1 for the supercells' structures, with our DFT code for their energies, our DFT code for the band edges and the permittivity, and pydefect 0.10.1 for the correction", "known_error": "Twenty donors' levels were 0.15 eV from measured ones on average, but the seven deeper than 0.1 eV were 0.4 off and the worst 1.4; formation energies were 0.5 eV off for Schottky and Frenkel pairs, nearly all in halides, and a like calculation of neutral oxygen vacancies was 0.8 eV off; those tests had no larger supercell. All those tests but the oxygen vacancies' had VASP's energies for the supercells, and not our DFT code's. The cells weren't relaxed again in our DFT code, which would usually change the energies only slightly."}, "notes": ["Charges from +1 to −1 were calculated, in a supercell of 63 atoms whose images lie 9.9 Å apart. There, at one mean-value k-point, away from Γ, VASP relaxed nine defect structures with PBEsol, and then, with r²SCAN, the best at each charge that the defect held. A relaxation stops, often at its first step in the second functional, once it is predicted to gain under 4 meV more in the first or 8 meV in the second, and that gain is counted. One that runs out of steps may have up to 50 meV left. The size correction (after Kumagai and Oba) uses a static permittivity of 9.4 to 13.0 by axis.", "The remaining notes are on the crystal's structure and ground state.", "The gap of an oxide of Zn, Cd, In or tetravalent Sn in r²SCAN is often half the real one."], "caution": "Some of these results are doubtful; see the notes after them.", "structure": {"cell": {"a": 3.311, "c": 25.764}, "sites": [["Zn", "3a", 0, 0, 0], ["In", "3a", 0, 0, 0.2157], ["Ga", "3a", 0, 0, 0.4316], ["O", "3a", 0, 0, 0.0977], ["O", "3a", 0, 0, 0.3553], ["O", "3a", 0, 0, 0.5074], ["O", "3a", 0, 0, 0.9235]], "relaxed_in": "r²SCAN", "starting_structure": "a calculated one from the Materials Project"}, "values": {"host_band_gap_eV": 3.01, "stable_charges": [1, 0], "further_charges_may_be_stable": true, "transition_levels": [{"charges": "+1/0", "above_valence_band_eV": 2.98, "below_conduction_band_eV": 0.03, "kind": "shallow donor"}], "formation_energy_with_fermi_level_at_valence_band_top_eV": {"+1": -2.2, "0": 0.78}, "formation_energy_with_fermi_level_in_mid_gap_eV": -0.69, "growth_for_these_energies": {"favours_the_defect": "most", "chemical_potentials_from_elements_at_0_K_eV": {"Sn": 0.0, "Ga": -1.2}, "in_equilibrium_with": ["the phases into which the crystal would decompose, in its place", "elemental Sn", "solid In₂O₃ from the Materials Project", "solid ZnO from the Materials Project", "solid SnO₂ from the Materials Project"]}}, "ground_state": {"method": "r²SCAN", "program": "our DFT code", "energy_above_hull_meV_per_atom": 22, "magnetic_order": "none"}, "notes_on_the_results": {"notes": ["Aligned by the mean electrostatic potential, HSE06's valence-band top lies 0.96 eV below r²SCAN's, and its conduction-band bottom 0.29 eV above r²SCAN's, whose gap is 1.76 eV with the supercell's settings. Unless it is said below, a deep level stays put while those edges move, so its depth changes by that edge's shift.", "The formation energies and levels are from single points in our DFT code with r²SCAN, at the same k-point, on the structures that VASP relaxed: the perfect cell's and the defect's at a charge of +1. The elements' energies are our DFT code's too, as the chemical potentials are. The structures, the spins, the orbitals that decide which states count, the band masses and the changes in the larger supercell are VASP's. So are r²SCAN's own gap and band edges above.", "With r²SCAN, VASP also relaxed the states that are stable or nearly so in a larger supercell, of 175 atoms whose images lie 12.8 Å apart, and corrected them likewise. That changed their energies by −0.02 eV at +1. The results include those changes, while the structures and any other state's energy are the first cell's. Counting from the valence-band top, the first cell alone gave (+1/0) shallow, about 0.029 eV from the conduction-band bottom by a hydrogen-like model.", "The level (+1/0) is shallow: no deeper state of its electron was found by a search that began in PBEsol, and a hydrogen-like model with a calculated band mass of 0.23 free-electron masses binds it by roughly 0.029 eV.", "At a charge of +1, it has 5 O at 1.99 to 2.03 Å, where Ga had 5 O at 1.91 to 1.97 Å.", "These energies put the crystal 22 meV per atom above its competing phases of other formulas, which is within the functional's error, so it is taken as level with them, which narrows the chemical potentials' range or fixes them.", "At a charge of −1 each of the search's usual starting structures that settled in PBEsol left the extra electrons in its conduction band, which lies too low, or just below it, in an orbital that reaches far from the defect. In the perfect supercell, the best of nine other k-points puts the lowest empty level 1.12 eV higher than the usual one does. So four distorted starting structures were relaxed again at that k-point, whose total energies can't be set against the usual one's. None gave a settled structure with those electrons localised below the usual k-point's conduction band. A DX centre isn't ruled out.", "O₂ is taken as no richer than at 1000 K and 1 bar, and all else is at 0 K. With the Fermi level less than 2.20 eV above the valence-band top its energy is below zero, so it would form until it had pushed the Fermi level back.", "Only the nearest neighbours are listed, so longer bonds may be left out. HSE06 often makes so wide a gap too narrow, by a few tenths of an eV or, in the widest, by over 2 eV, so levels may lie further from one edge or both than is given, and one just inside the true gap may be missed. The edges' error also passes into the formation energies of charged states, and of those with a shallow or localised carrier."]}, "run_times": {"this_property": ["Our DFT code, r²SCAN single point, 3 runs: from 4 s (7 atoms, 121 k-points) to 35 s (63 atoms, 1 k-point, charged cell) on 4 vCPUs, summing to 53 s.", "Our DFT code, HSE06 single point with band energies (7 atoms, 121 k-points, bands at 3 k-points): 31 s on 16 vCPUs (AMD EPYC).", "Our DFT code, r²SCAN single point with band energies (7 atoms, 432 k-points, bands at 4 k-points): 5 s on 4 vCPUs (AMD EPYC).", "Our DFT code, r²SCAN DFPT Γ-point phonons, permittivity and Born charges with their ground state (7 atoms, 256 k-points, 256-point k-mesh for the density and further k-points of its own for the field's response): 15 s on 16 vCPUs (AMD EPYC).", "pydefect, finite-size charge corrections, 9 runs: 3 s each on 4 vCPUs (AMD EPYC), summing to 27 s.", "Its runs, timed or not, include those on the perfect crystal, and any on an element, but not those behind its hull of competing phases."]}}